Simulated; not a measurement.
{"formula": "La3In4Ge", "space_group": "I4/mcm", "property": "dilute substitutional solute", "of": {"solute": "Sn"}, "method": {"name": "r²SCAN supercell, relaxed in a fixed cell and corrected for its strain", "program": "dft", "known_error": "In pure non-magnetic metals, plain r²SCAN missed 22 measured heats of solution by 0.13 eV on average and up to 0.5, 32 changes of volume by 0.6 Å³ and up to 3.8, with transition metals' the worst, and 18 bindings with a vacancy by 0.07 eV and up to 0.2, and all three heats at saturation were 0.3 to 0.7 eV too high; no compound was checked."}, "notes": ["One atom of Sn took the place of one of Ge or In or La in a supercell of 64 atoms that repeats every 12.3 Å, and the atoms were relaxed in the fixed cell. Each of four unlike sites was calculated.", "An element's sites are numbered in the order in which the structure lists them."], "values": {"replaces": "Ge", "heat_of_solution_from_its_element_eV": -0.98, "chemical_potential_of_the_replaced_atom_for_that_heat_from_its_element_eV": -0.89, "heat_of_solution_at_saturation_eV": -0.12, "change_of_volume_Å3_per_solute_atom": 8.1}, "structure": {"cell": {"a": 8.683, "c": 12.168}, "sites": [["La", "4a", 0, 0, 0.25], ["La", "8h", 0.166, 0.666, 0], ["In", "16l", 0.1423, 0.6423, 0.3149], ["Ge", "4c", 0, 0, 0]], "relaxed_in": "r²SCAN", "starting_structure": "a calculated one from the Materials Project"}, "ground_state": {"method": "r²SCAN", "program": "dft", "energy_above_hull_meV_per_atom": 10, "magnetic_order": "none"}, "notes_on_the_results": {"notes": ["Its heat of solution on Ge is −0.98 eV, counted from grey Sn (space group Fd-3m), so dissolving it gives off heat. That is for the growth of the host that favours the solute most, with a chemical potential, counted from the element at 0 K, of −0.89 eV for Ge, in equilibrium with solid La₄Ge₃ (structure by analogy), solid LaIn₂ from the Materials Project and solid La₂InGe₂ from the Materials Project. The heat would be −0.92 eV on In, 1.20 eV on La2 and 2.05 eV on La1, in the growth that favours each. At saturation the heat on Ge is −0.12 eV, with chemical potentials, counted from the elements at 0 K, of −0.87 eV for Sn and −0.89 eV for Ge, in equilibrium with solid La₄Ge₃ (structure by analogy), solid LaIn₂ from the Materials Project, solid La₂InGe₂ from the Materials Project and solid La₆In₅Sn₅ from our own calculations. That heat depends on how stable solid La₄Ge₃ and solid La₆In₅Sn₅ really are, for which only a predicted structure was used. With little or no cost even then, it may dissolve far beyond the dilute limit, or form a compound that isn't listed. r²SCAN puts grey tin about 0.1 eV too low beside the metal, which raises a heat that is counted from it.", "With the Sn on Ge, relaxing moves the nearest atoms: 6 La by 0.13 Å outwards. The Sn stays on the site, and as nearest neighbours has 6 La at 3.18 to 3.36 Å. By the cell's stress and the host's bulk modulus, each atom of Sn would swell the crystal by 8.1 Å³, or 28% of a mean atom's volume. This state has no moments, and no run started with one on the solute.", "On In the Sn would change the volume by −0.9 Å³, and has 4 In at 2.93 to 3.55 Å and 5 La at 3.24 to 3.51 Å. On La2 it would change the volume by −1.2 Å³, ends 1.21 Å off the site, and has 2 Ge at 2.65 to 2.73 Å and 2 In at 2.98 Å. On La1 it would change the volume by −6.2 Å³, and has 2 Ge at 2.96 Å and 8 In at 3.45 Å.", "No site between the atoms was calculated. Each cell was relaxed again after the Sn had been pushed 0.3 Å off its place, so that no symmetry could hold it. That lowered the cell's energy by 0.42 eV for the lone Sn on La2, and the results above are for that form. A lower form may still have been missed. Zero-point motion and the entropy of vibrations are left out."]}, "run_times": {"this_property": ["Choice of a supercell: 2 s on 16 vCPUs (AMD EPYC).", "r²SCAN single point, 8 runs: from 12 s (16 atoms, 300 k-points) to 5.1 min (64 atoms, 75 k-points) on 16 vCPUs (AMD EPYC), summing to 14 min.", "r²SCAN relaxation in a fixed cell, 13 runs (64 atoms, 16 k-points): from 33 s (4 steps) to 6.7 min (11 steps) on 16 vCPUs, summing to 29 min.", "Together these used 11 vCPU-hours.", "Its runs, timed or not, include those on the perfect crystal, but not any shared ones behind its elements' energies and its competing phases."]}}